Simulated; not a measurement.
{"formula": "PbTe", "space_group": "Fm-3m", "property": "point defect", "of": {"defect": "Tl on Pb's site"}, "method": {"name": "r²SCAN+rVV10 supercell at one k-point, searched from several starting structures in PBEsol, corrected for its size, and set against HSE06's band edges", "program": "VASP 6.6.1, with our DFT code for the band edges and the permittivity, and pydefect 0.10.1 for the correction", "known_error": "Twenty-four acceptors' levels were 0.26 eV from measured ones on average, and mostly too deep, and localised holes were up to 0.8 eV too deep; formation energies were 0.5 eV off for Schottky and Frenkel pairs, nearly all in halides, and a like calculation of neutral oxygen vacancies was 0.8 eV off."}, "notes": ["Spin–orbit coupling is left out, and could move a level in the 6p shell of Tl by half an eV or more, though hardly one in its 6s shell.", "The remaining notes are on the crystal's structure and ground state.", "The ground state's two gaps alone don't show whether spin–orbit coupling has inverted the bands.", "Without spin–orbit coupling, the gap in r²SCAN+rVV10 of a compound of Pb, Bi or Po can be far wider than the real one, as it is in PbTe and Bi₂Te₃.", "With spin–orbit coupling a gap in r²SCAN+rVV10 is usually too narrow, unless the bands are inverted, so it needn't be nearer the real one than the gap without."], "caution": "Some of these results are doubtful; see the notes after them.", "structure": {"cell": {"a": 6.492}, "sites": [["Pb", "4a", 0, 0, 0], ["Te", "4b", 0.5, 0.5, 0.5]], "relaxed_in": "r²SCAN+rVV10", "starting_structure": "a measured one from the Crystallography Open Database"}, "values": {"host_band_gap_eV": 1.15, "stable_charges": [0, -1], "further_charges_may_be_stable": true, "transition_levels": [{"charges": "0/-1", "above_valence_band_eV": null, "below_conduction_band_eV": null}], "formation_energy_with_fermi_level_at_valence_band_top_eV": {"+1": 0.55, "0": null, "-1": 0.4}, "formation_energy_with_fermi_level_in_mid_gap_eV": -0.17, "growth_for_these_energies": {"favours_the_defect": "most", "chemical_potentials_from_elements_at_0_K_eV": {"Tl": -0.55, "Pb": -0.98}, "in_equilibrium_with": ["solid TlTe from the Materials Project"]}, "unpaired_electrons": {"0": 1, "-1": 0}}, "ground_state": {"method": "r²SCAN+rVV10", "program": "our DFT code", "energy_above_hull_meV_per_atom": 0, "magnetic_order": "none"}, "notes_on_the_results": {"notes": ["Charges from +1 to −1 were calculated, in a supercell of 54 atoms whose images lie 13.8 Å apart. There, at one mean-value k-point, away from Γ, VASP relaxed six defect structures with PBEsol, and then, with r²SCAN+rVV10, the best at each charge that the defect held. A relaxation stops, often at its first step in the second functional, once it is predicted to gain under 4 meV more in the first or 8 meV in the second, and that gain is counted. One that runs out of steps may have up to 50 meV left. The size correction (after Kumagai and Oba) uses a static permittivity of over 200.", "Aligned by the mean electrostatic potential, HSE06's valence-band top lies 0.13 eV below r²SCAN+rVV10's, and its conduction-band bottom 0.01 eV above r²SCAN+rVV10's, whose gap is 1.02 eV with the supercell's settings. These values leave out spin–orbit coupling, which narrows the ground state's gap by 0.93 eV. Unless it is said below, a deep level stays put while those edges move, so its depth changes by that edge's shift.", "With r²SCAN+rVV10, VASP also ran the states that are stable or nearly so in a larger supercell, of 128 atoms whose images lie 18.4 Å apart, but at a charge of 0, a carrier that was held in the first cell didn't stay localised there. So they all keep the first cell's energies, of which that state's is less sure than usual.", "It isn't known whether the defect can turn positive.", "At a charge of −1, it has 6 Te at 3.34 Å, where Pb had 6 Te at 3.25 Å. At a charge of 0 the defect has the localised hole. 19% of its orbital is on one Tl, with 37% in all on five Te, up to 9.7 Å away. The Tl's 6 bonds to Te, of 3.34 Å, shorten by 0.06 Å.", "These further numbers aren't settled. The distortion that traps the hole costs 0.12 eV, so that its light would peak at 0.99 eV.", "At a charge of 0 the hole was trapped only in the first supercell, so it may be shallow, and that charge's energy and levels aren't settled.", "These numbers aren't settled, and are only for information. With the Fermi level at the valence-band top, the formation energy came out at 0.36 eV at a charge of 0. A localised carrier's energy is from an orbital of the distorted cell without it, and moves with its band edge from r²SCAN to HSE06. Counted from the valence-band top, the runs put the level (0/−1) at 0.04 eV.", "With the Fermi level less than 0.74 eV below the conduction-band bottom its energy is below zero, so it would form until it had pushed the Fermi level back.", "At a charge of +1, where it isn't stable, the last carriers may be the band's own, which only so small a cell holds near the defect. Only the nearest neighbours are listed, so longer bonds may be left out."]}, "run_times": {"this_property": ["Our DFT code, r²SCAN single point, 2 runs (2 atoms): 3 s (8×8×8 k-mesh) and 6 s (5×5×5 k-mesh) on 4 vCPUs (Intel Xeon).", "Our DFT code, r²SCAN single point with band energies, 3 runs (2 atoms): from 3 s (5×5×5 k-mesh, bands at 47 k-points) to 5 s (5×5×5 k-mesh, bands at 13 k-points) on 4 vCPUs, summing to 12 s.", "Our DFT code, HSE06 single point with band energies (2 atoms, 6×6×6 k-mesh, bands at 1 k-point): 8 s on 16 vCPUs (AMD EPYC).", "Our DFT code, r²SCAN DFPT Γ-point phonons, permittivity and Born charges with their ground state (2 atoms, 7×7×7 k-mesh, 11×11×11 k-mesh for the density and further k-points of its own for the field's response): 38 s on 4 vCPUs (AMD EPYC).", "Our DFT code, r²SCAN DFPT Γ-point phonons with their ground state (2 atoms, 11×11×11 k-mesh): 12 s on 4 vCPUs (AMD EPYC).", "pydefect, finite-size charge corrections, 11 runs: 2 s each on 4 vCPUs, summing to 22 s.", "Its runs, timed or not, include those on the perfect crystal, and any on an element, but not those behind its hull of competing phases."]}}